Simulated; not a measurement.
{"formula": "Zn2MnSiO4(OH)2", "space_group": "P2_1/c", "property": "magnetocrystalline anisotropy and orbital moments", "method": {"name": "r²SCAN with spin–orbit coupling, in the projected form, by second variation, without the spins' canting", "program": "dft", "known_error": "On insulators with first-row d³ or high-spin d⁵ ions in our tests, it missed the measured anisotropy by up to 0.35 meV per magnetic atom. On eight of those in the DFT code, second variation missed by up to 0.13 meV, which was half of that crystal's measured value, and gave the wrong sign for one with a tiny anisotropy. r²SCAN has no unique form for spins that can tilt. On 60 random magnets with small cells, in the DFT code but with older PAW data and coarser k-meshes, the spin–orbit part in its multicollinear form, which we trust less, differed from the projected form's by a median of 21%, and had the other sign for 6."}, "notes": ["These values belong to the calculated collinear order, which may well not be the real one, and another order would have others.", "Spin–orbit coupling is added to the collinear state by second variation. In r²SCAN the spin moments within atomic spheres are Mn ±4.24 μB. This calculation leaves out the U, so its moments and gap differ from the ground state's. Without spin–orbit coupling, and on a rough k-mesh, the gap is about 1.2 eV.", "The anisotropy is for 0 K, and includes the dipolar energy. We haven't tested the orbital moments against measurements.", "The remaining notes are on the crystal's structure and ground state.", "In our tests on oxides of divalent Mn or Ni, the gap in r²SCAN with a U was mostly too narrow, by up to 1.8 eV.", "r²SCAN+U can choose the wrong magnetic order, or give one to a crystal that really has none."], "caution": "Some of these results are doubtful; see the notes after them.", "values": {"anisotropy_constant_MJ_per_m3": 0.031, "anisotropy_energy_meV_per_magnetic_atom": 0.025, "easy_axis": "b", "hard_axis": "[−0.21 0 1]", "direction_is_clear_of_the_known_error": false, "orbital_moments_μB": {"spins along b": {"Mn": 0.002}, "spins along [1 0 0.55]": {"Mn": 0.002}}}, "structure": {"cell": {"a": 11.755, "b": 5.297, "c": 8.177, "beta": 95.6}, "sites": [["Zn", "4e", 0.0801, 0.0649, 0.271], ["Zn", "4e", 0.2498, 0.0609, 0.6062], ["Mn", "4e", 0.4522, 0.7427, 0.3928], ["H", "4e", 0.3632, 0.2798, 0.9075], ["H", "4e", 0.3662, -0.0204, 0.1449], ["Si", "4e", 0.1704, 0.565, 0.4307], ["O", "4e", 0.0646, 0.0744, 0.8203], ["O", "4e", 0.139, 0.6391, 0.96], ["O", "4e", 0.1932, 0.0801, 0.1075], ["O", "4e", 0.2842, 0.5381, 0.3323], ["O", "4e", 0.3843, 0.0901, 0.4885], ["O", "4e", 0.4432, 0.5873, 0.6504]], "relaxed_in": "r²SCAN+U (U = 1.7 eV on Mn)", "starting_structure": "a measured one from the Crystallography Open Database"}, "ground_state": {"method": "r²SCAN+U", "program": "dft", "energy_above_hull_meV_per_atom": 0, "magnetic_order": "antiferromagnetic"}, "notes_on_the_results": {"notes": ["In the calculated order, spins are parallel out to 3.37 Å, and opposed in all of the Mn–Mn pairs at 3.77 Å and in all at 4.09 Å. The real crystal's pattern can be another.", "The easiest direction comes out as b. Spins along [1 0 0.55] cost 0.0246 meV per magnetic atom more, and along [−0.21 0 1], the hardest, 0.1131. The barrier between the first two is K = 0.0312 MJ/m³. K is less than semilocal functionals usually miss by in an insulator, so which direction is easier isn't settled.", "In meV per magnetic atom, the energy along [1 0 0.55] less that along b is made of −0.0021 from spin–orbit coupling in second variation and +0.0268 from the dipolar fields between the atoms (without a sample's shape). Half the change in each element's spin–orbit energy is Zn −0.0012, Mn +0.0025, H +0.0000, Si −0.0002, O −0.0029. That splits what two elements cause together equally between them, and would add up to the first part if second order were exact.", "Orbital moments are means over a site's atoms, projected on orthogonalised (Löwdin) atomic orbitals, in second variation, and positive where parallel to the atom's spin.", "The dipolar part is summed over the spin density of the run without spin–orbit coupling. It leaves out each atom's field on itself, taking an atom to be all the points that lie nearest to it. With touching spheres as the atoms, it would be +0.0245 meV per magnetic atom, in place of +0.0268.", "In its projected form, r²SCAN sees the spin density only along the direction that is being tested, so a tilt of the spins away from that direction has no exchange field. Symmetry lets the spins cant when they lie along some of these directions. The projected form leaves out the energy of that canting, which can exceed the whole anisotropy, and reverse its sign. Second variation in the multicollinear form, which includes canting but can also give an ion a false anisotropy, above all one of spin ½, would make the whole energy along [1 0 0.55] less that along b +0.0295 meV per magnetic atom, in place of +0.0246.", "The finest k-mesh has 240 points, with a smearing of 0.05 eV. The directions are compared by their free energies at that smearing. The PAW data and the cutoff, of 594 eV, are the defaults of the DFT code."]}, "run_times": {"this_property": ["r²SCAN single point (48 atoms, 30 k-points, spin-polarised): 48 s on 8 vCPUs (Intel Xeon).", "NumPy and SciPy, dipolar sum over the spin density: 48 s on 8 vCPUs (Intel Xeon).", "r²SCAN single point with force-theorem magnetic anisotropy, continued from the converged state, 3 runs (48 atoms, 30 k-points, spin-polarised): from 2.2 min to 8.7 min (240-point k-mesh for the non-self-consistent bands) on 8 vCPUs (Intel Xeon), summing to 19 min.", "Together these used 2.7 vCPU-hours."]}}